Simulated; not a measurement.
{"formula": "Ta2MnFe", "space_group": "P4/mmm", "property": "relaxed structure and formation energy", "method": {"name": "r²SCAN", "program": "our DFT code", "known_error": "On magnetic metals in our tests, it missed measured formation enthalpies by 0.08 eV per atom and volumes by 2% on average. Its competing phases and elements may have used any of our builds. Put on one zero, their energies agreed within 0.13 meV per atom in nine of ten, but about one magnetic run in fifty ended in another state."}, "notes": ["A learned potential took the relaxation's first steps, and DFT finished it. No distortion of lower symmetry was looked for, except any that an order of spins or orbitals brings, so the crystal may be unstable against one.", "The values with spin–orbit coupling rest on a further run, with no atom moved and the spins started along c. All the others leave it out. In our tests on six compounds, our DFT code and VASP differed by 0.01 eV per atom on average in the coupling's effect on the formation energy.", "The hull is built from a list of measured and predicted phases of these elements, in the same method. Most of those were relaxed by a learned potential and then loosely by DFT, which in a few left the potential's cell as it was.", "In our tests the cohesive energies of 22 transition metals missed by 0.4 eV per atom on average, and a compound carries its elements' errors in proportion.", "The states at the Fermi level are averaged over about 0.1 eV.", "The formation energy is relative to bcc Ta, antiferromagnetic δ-Mn (lower in r²SCAN than its usual form) and ferromagnetic bcc Fe.", "r²SCAN puts the magnetic metals Cr, Fe and Co too low in energy beside many of their compounds, so one that has been made can seem unstable, most of all where that element is among its competing phases. In our tests, the formation energies of CoSb, Co₂P, Zr₂Co, HfCo₂, FeGe, FeSi and Cr₃Si lay about 0.1 to 0.2 eV per atom above measured ones, but those of Pt's alloys with Cr or Fe (CrPt₃, FePt, FePt₃ and Fe₃Pt) lay about as far below.", "r²SCAN can give a metal moments that are too large, or that the real one lacks, and can choose the wrong order."], "structure": {"cell": {"a": 3.057, "c": 6.08}, "sites": [["Ta", "2g", 0, 0, 0.2488], ["Mn", "1c", 0.5, 0.5, 0], ["Fe", "1d", 0.5, 0.5, 0.5]], "relaxed_in": "r²SCAN", "before_relaxation": {"source": "a calculated one from the Alexandria database", "space_group": "P4/mmm", "cell": {"a": 3.067, "c": 6.098}, "sites": [["Ta", "2g", 0, 0, 0.2493], ["Mn", "1c", 0.5, 0.5, 0], ["Fe", "1d", 0.5, 0.5, 0.5]]}}, "values": {"formation_energy_eV_per_atom": -0.078, "energy_above_hull_meV_per_atom": 33, "cohesive_energy_eV_per_atom": 6.03, "band_gap_eV": 0.0, "states_at_fermi_level_per_eV_per_atom": 0.61, "unenhanced_sommerfeld_coefficient_mJ_per_K2_per_mol_of_atoms": 1.45, "density_g_per_cm3": 13.82, "volume_Å3_per_atom": 14.2, "magnetic_order": "ferromagnetic", "kind_of_order_is_decided_in_this_method": true, "net_moment_μB_per_formula_unit": 0.88, "formation_energy_with_spin_orbit_eV_per_atom": -0.093, "band_gap_with_spin_orbit_eV": 0.0, "states_at_fermi_level_with_spin_orbit_per_eV_per_atom": 0.58, "dimensions_of_bonding": 3, "is_polar": false, "nearest_neighbours_Å": {"Ta–Mn": 2.64, "Ta–Fe": 2.65}, "neighbours": {"Ta": "4 Mn at 2.64 Å, 4 Fe at 2.65 Å and 6 Ta (1 at 3.03, 1 at 3.05 and 4 at 3.06 Å)", "Mn": "8 Ta at 2.64 Å, 2 Fe at 3.04 Å and 4 Mn at 3.06 Å", "Fe": "8 Ta at 2.65 Å, 2 Mn at 3.04 Å and 4 Fe at 3.06 Å"}, "lowest_mixture_of_other_formulas": [{"formula": "TaMn", "space_group": "Pm-3m", "share_of_atoms": 0.5, "formation_energy_eV_per_atom": -0.131, "structure_is_by_analogy": true}, {"formula": "Ta7Fe6", "space_group": "R-3m", "share_of_atoms": 0.25, "formation_energy_eV_per_atom": -0.089, "structure_is_from": "the Materials Project"}, {"formula": "Ta6Fe7", "space_group": "R-3m", "share_of_atoms": 0.25, "formation_energy_eV_per_atom": -0.094, "structure_is_from": "the Materials Project"}], "energy_above_that_mixture_meV_per_atom": 33}, "notes_on_the_results": {"notes": ["Another structure of this formula, one built by analogy in space group Fm-3m, lies 11 meV per atom above the crystal."]}, "run_times": {"relaxation_and_ground_state": ["The learned potential PET-OMat, first guess at the structure, which DFT may not use (4 atoms): 12 s on 4 vCPUs (AMD EPYC).", "Our DFT code, r²SCAN single point, 17 runs: from 6 s (4 atoms, 512 k-points, light settings) to 29 s (16 atoms, 128 k-points, spin-polarised, light settings) on 4 vCPUs (AMD EPYC), summing to 4.0 min.", "Our DFT code, r²SCAN single point, 4 runs (spin-polarised): from 11 s (16 atoms, 144 k-points, light settings) to 61 s (16 atoms, 896 k-points) on 16 vCPUs (AMD EPYC), summing to 1.9 min.", "Our DFT code, r²SCAN relaxation, 3 runs (4 atoms, spin-polarised): from 14 s (648 k-points, 5 steps) to 16 s (512 k-points, 7 steps) on 4 vCPUs (AMD EPYC), summing to 46 s.", "Our DFT code, r²SCAN relaxation, 7 runs (spin-polarised): from 9 s (8 atoms, 360 k-points, 5 steps) to 41 s (8 atoms, 1,792 k-points, 4 steps) on 16 vCPUs (AMD EPYC), summing to 2.3 min.", "Our DFT code, r²SCAN single point, 2 runs (4 atoms, spin-polarised, light settings): 16 s (512 k-points) and 18 s (486 k-points) on 4 vCPUs (AMD EPYC).", "Our DFT code, r²SCAN single point with band energies (4 atoms, 3,584 k-points, bands at 337 k-points, spin-polarised): 11 s on 16 vCPUs (AMD EPYC).", "Our DFT code, r²SCAN single point with density of states (4 atoms, 2,744 k-points, spin-polarised): 11 s on 16 vCPUs (AMD EPYC).", "Our DFT code, r²SCAN+SOC single point with density of states (4 atoms, 2,744 k-points): 31 s on 16 vCPUs (AMD EPYC).", "Together these used 1.7 vCPU-hours."]}}